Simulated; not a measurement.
{"formula": "Y2Ag", "space_group": "Cmcm", "property": "optical response and colour of a metal", "method": {"name": "r²SCAN", "program": "dft", "known_error": "In our tests on 21 metals, its reflectance near 633 nm missed the measured one by 4 percentage points in the median, but by 19 to 28 in copper, TiN and AuAl₂, and in an earlier test by 38 in VN."}, "notes": ["The spectrum is that of independent particles, without local fields or spin–orbit coupling. The free electrons' damping isn't calculated, but taken as 0.1 eV. The transitions between bands are smeared by 0.1 eV, and their lifetimes, which would smooth peaks and dips, are left out.", "A reflectance is a flat surface's at normal incidence, and the colour is that of its mirror reflection in daylight. They and ε are means over polarisations. The film is free-standing and has that mean ε, and the sunlight is AM1.5G. The sphere is far smaller than the wavelength, and a value for a range is a mean over photon energy.", "r²SCAN puts the filled d bands of Ag too high, so any transitions from them begin too low, in a true metal by some tenths of an eV.", "The lowest plasmon is taken as the first energy at which ε₁ rises through zero with an ε₂ under 2, or under 5 if that zero is sharp. The strongest peak of energy loss can lie far higher. Over 8 eV ε₁ often grazes zero, so the plasmon can be many eV wide, and another zero could have counted. Its energy hasn't been tested against measurement."], "caution": "The crystal's structure or ground state is in some doubt; see the notes after the results.", "values": {"unscreened_plasma_energy_of_free_electrons_eV": 3.22, "least_unscreened_plasma_energy_over_polarisations_eV": 2.3, "polarisation_of_plasmon_and_onset": "along c", "lowest_plasmon_eV": 11.23, "interband_onset_eV": null, "reflectance_percent": {"450 nm": 52, "550 nm": 52, "633 nm": 51, "650 nm": 51}, "permittivity_at_633_nm": {"ε1": -1.6, "ε2": 14}, "interband_ε2": {"0.5 eV": 66, "0.75 eV": 48, "1 eV": 30, "1.25 eV": 22, "1.5 eV": 15, "2 eV": 14, "3 eV": 7.1, "5 eV": 4.2}, "plasmonic_quality_−ε1/ε2_at_633_nm": 0.11, "colour_CIELAB": {"L*": 77, "a*": -2, "b*": 0, "C*": 2}, "sunlight_absorbed_by_an_opaque_piece_percent": 42, "daylight_through_a_10_nm_film_percent": 31, "width_of_hyperbolic_range_eV": 0.0, "absorption_of_a_small_sphere_in_water_um2_per_um3": {"400 to 700 nm": 25, "700 to 1350 nm": 7.5}, "mean_interband_ε2_from_800_to_2500_nm": 34}, "structure": {"cell": {"a": 3.657, "b": 16.599, "c": 5.302}, "sites": [["Y", "4c", 0, 0.0796, 0.25], ["Y", "4c", 0, 0.7791, 0.25], ["Ag", "4c", 0, 0.4256, 0.25]], "relaxed_in": "r²SCAN", "starting_structure": "a calculated one from the Alexandria database"}, "ground_state": {"method": "r²SCAN", "program": "dft", "energy_above_hull_meV_per_atom": 38, "magnetic_order": "none"}, "notes_on_the_results": {"notes": ["The free electrons' plasma energy is 3.22 eV (3.4 along a, 2.3 along b and 3.7 along c). The plasmon is given for light polarised along c, where the crystal conducts best. That polarisation's ε₁ first rises through zero at 2.01 eV, but with an ε₂ of 15 that is too damped to count as a plasmon. The lowest zero that is sharp, or has little loss, is the plasmon at 11.23 eV.", "Up to 8 eV, the mean ε₂ of the transitions between bands has a local peak of 5.4 at 6.8 eV. For light polarised along c, the ε₂ of the transitions between bands is already over 1 at 0.3 eV, the lowest energy that is looked at, so no onset is given. A clear window, in which it stays under 1 just above the plasmon, is looked for only where the plasmon lies under 5 eV.", "The absorption of a small sphere of it in water has no strong, clear peak between 0.5 and 5 eV, but rises to 85 μm² per μm³ by 5 eV. The sphere's plasmon needs ε₁ near −3.5 and a small ε₂.", "From 4.65 eV to 6.15 eV, ε₁ is negative for one polarisation and positive for another, and that is the widest of several such stretches. But to count as hyperbolic it has to be larger in size than ε₂ in both, and no such range is 0.05 eV wide. Within that stretch it comes nearest at 5.22 eV, where ε is 1.1 + 4.4i along a, 0.58 + 4.7i along b and −0.94 + 3.6i along c.", "The remaining notes are on the crystal's structure and ground state.", "The crystal lies 38 meV per atom above another structure of this formula, one built by analogy with a form of Y₂Au, in space group Pnma."]}, "run_times": {"this_property": ["r²SCAN single point with independent-particle optics (6 atoms, 360 k-points, 180-point k-mesh for the optics, 108 bands, k·p interpolation between the k-points): 83 s on 4 vCPUs (Intel Xeon)."]}}